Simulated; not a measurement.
{"defect": "F in place of O", "place": "5.4 Å from the electrode's outer plane at interface 1, in the monoclinic HfO₂", "stack": "monoclinic HfO₂(001) between Ti₃AlC(001) electrodes", "series": ["F in place of O, in a stack of monoclinic HfO₂(001) between Ti₃AlC(001) electrodes, by its depth"], "model": "The clean cell has 276 atoms and an area of 132 Å², with sides of 11.5 and 11.6 Å. It repeats the electrode and the oxide with no vacuum, so it's a shorted capacitor with two interfaces, whose outer planes of metal are 18.8 Å apart. The electrode is 5 atomic planes of cubic antiperovskite Ti₃AlC(001), ending in its planes of Ti and Al, as a stand-in for TiAlC. It's strained by −1.7% and −3.0% in the plane, to fit the oxide, which has r²SCAN's lattice. The oxide has its exact formula, with no further oxygen for the electrode. From interface 1 to 2, its planes of 10 cations have 10, 20, 20, 20, 20, 20 and 10 O atoms before, between and after them. The learned potential PET-MAD annealed its faces from 2200 K, with springs that kept the electrode whole and the layers from mixing. r²SCAN took the lowest of 2 such stacks, tried 14 local disturbances on it (none of the last round lowered it by over 0.06 eV), and relaxed its atoms and period. It is one model, and a real interface has many structures.", "method": "Plane-wave PAW DFT, with waves that fade out about a cutoff of 510 eV and end at 561, a shifted 2×2×1 k-mesh and 0.2 eV of Gaussian smearing, extrapolated to none. The meta-GGA r²SCAN and the screened hybrid HSE06 each relaxed all the atoms, and the meta-GGA LAK is a single point on r²SCAN's structures. Each functional's last run had a search for lower electronic states, and a free spin unless a note says otherwise. A hybrid gives the oxide the widest gap of these, and is the least suited to the metal. The learned potential PET-MAD relaxed 13 starts at this site. r²SCAN relaxed 2 of the resulting forms, and then the lowest with its ions moved as for a higher and a lower charge. HSE06 began from r²SCAN's lowest, from any near rival of another charge, and with those moves if a level lay near the Fermi level. Before r²SCAN's lowest form was chosen, another learned potential relaxed 64 distortions of the best so far, and r²SCAN relaxed 3 of the new forms that it gave. The lattice is the clean stack's. Every formation energy includes r²SCAN's step to a 4×4×1 mesh, which is −0.00 eV. The oxide's band edges are its bulk's in the same functional, lined up by the potential at its inner atoms. The cell is neutral, so any charge on the defect comes from the electrodes, whose Fermi level sets it. Every value is for this cell's 7.5 × 10¹³ defects per cm², with no correction to a lone defect. Inside the oxide that density favours smaller charges, lowers a positive defect's levels and raises a negative one's. No value has vibrations or temperature.", "known_errors": "Against 10 measured barriers for electrons, in stacks with stoichiometric interfaces, HSE06 was 1.34 eV off on average (42% of their size), mostly too low. That failed our check, as it did no better between like cases than predicting no change. Against 8 measured barriers for electrons, in stacks with oxidised interfaces, HSE06 was 0.80 eV off on average (25% of their size), mostly too low. That failed our check, as it did no better between like cases than predicting no change. A defect's shift of the barrier had the measured sign in 9 of 9 cases in HSE06, as a median over sites, though 7 of those medians were under 0.1 eV. No formation energy or size of a shift was checked. Where this model's barriers differ from a real gate's, a defect inside the oxide can take another charge there, and its energy differs by about its charge times that. In r²SCAN, doubling the cell's area (at one k-point) lowered the formation energies of charged defects inside the oxide by 0.07 to 0.21 eV in HfO₂ (four cases, averaging 3.5% of their mean size) and by 0.4 to 0.5 eV in SiO₂ (three, 23%). It moved two in amorphous Al₂O₃ by −0.1 and +0.7 eV, the second of which had rebuilt the small cell's glass, and two at an interface by up to 0.06 eV. A harder search, from other random starts, agreed within 0.02 eV in 22 of 23 sampled cases, and lowered one O vacancy in a glass by 1.4 eV (23%). Both used only PET-MAD. Further starts from another learned potential lowered 5 of 50 cases by over 0.1 eV, by a median of 0.4 eV (19%) and up to 4.8, and the method says whether this case had those. No search annealed, so a lower form can still be missed, above all in a glass.", "notes": ["The functionals give it different charges, as the electrode's gain shows, and so different shifts.", "With a free spin HSE06 makes a false magnet of this electrode (0.12 μB on its average atom), so its values here have no spin.", "In LAK the spins of far atoms differ from the clean stack's, which adds noise to that energy.", "In LAK the program warned that some Bader basins are unstable, as they can be in a metal, so those atoms' charges are less sure."], "conventions": "A formation energy exchanges atoms with F₂ molecules and O₂ molecules. Edges and peaks count from the Fermi level, and the near atoms' places from the defect, with z rising through the oxide from interface 1 to 2. The barrier runs from the Fermi level to the oxide's conduction edge, and HSE06's is for its own relaxed stack. The bands' shift fades towards a far electrode because the two are shorted. The barrier's shift follows that of the bands back to the nearer interface, and a positive one raises the electrode's effective work function. A peak is one in the density of Kohn–Sham states on the oxide's atoms near the defect, between −5 and +2.8 eV, and isn't a charge transition level. An orbital of both spins that lay wholly on those atoms would count as two states. The defect's charge state counts from the clean site, and is inferred from the count of electrons, the spin and the electrode's gain of Bader electrons, where those agree. Other charge states are given if they were found within 0.7 eV in r²SCAN, or 0.35 in HSE06. The electrode's gain is a tenth to four fifths of the charge, since the oxide's polarisation offsets part of it, and its outer layer can take part.", "the_site_in_the_clean_stack_in_r²SCAN": [{"atom": "O132", "bonds_angstrom": ["Hf 2.07", "Hf 2.09", "Hf 2.11"], "bader_charge": -1.36}], "formation_energy_eV": {"LAK": 0.88, "r²SCAN": 1.0}, "inferred_charge_state": {"LAK": "+1", "r²SCAN": "+1"}, "other_charge_states_found_eV_higher": {"HSE06": {"+1": 0.13}}, "electron_barrier_of_the_clean_interface_eV": {"HSE06": 0.84, "LAK": 0.69, "r²SCAN": 0.57}, "agreement_of_the_functionals": {"formation_energy": "the same sign in all, with a spread of 0.12 eV, or 13% of its mean size"}, "relaxed_structure": {"HSE06": {"place": "4.2 Å from the electrode's outer plane at interface 1, in the monoclinic HfO₂", "bonds_angstrom": {"F277": {"Hf137": 2.23, "Hf108": 2.23, "Hf146": 2.33}}, "new_bonds_between_host_atoms_angstrom": {"Ti84–O117": 2.0, "Hf112–O147": 2.1, "Hf138–O147": 2.06}, "broken_bonds_angstrom": {"Ti84–O98": 3.19, "Hf116–O131": 2.91, "O117–Hf137": 3.5, "Hf137–O147": 4.25, "O147–Hf167": 3.73}, "largest_move_of_a_host_atom_angstrom": {"within 5 Å": 2.87, "beyond": 0.16}, "near_atoms_angstrom": {"F277": [0.0, 0.0, 0.0], "Hf137": [-0.21, 1.83, 1.26], "Hf108": [-1.57, 0.12, -1.59], "Hf146": [1.03, -1.46, 1.49], "O117": [0.1, 1.23, -2.18], "O128": [-1.93, 1.66, 0.16], "O147": [-0.69, -2.37, 0.79], "O131": [2.51, -0.72, 0.24], "O136": [1.58, 2.23, 0.45], "O102": [-0.5, -1.62, -2.21], "O123": [-2.9, -0.73, -0.04], "Hf116": [2.04, 1.45, -1.64], "O126": [1.56, -3.04, -0.29], "O101": [2.44, -0.54, -2.35], "Hf112": [-0.36, -3.28, -1.07], "O158": [-1.72, 1.52, 2.78], "O153": [-2.57, -1.02, 2.52]}}, "r²SCAN": {"bonds_angstrom": {"F277": {"Hf146": 2.18, "Hf138": 2.18, "Hf112": 2.41}}, "new_bonds_between_host_atoms_angstrom": {"O102–Hf146": 2.36}, "broken_bonds_angstrom": {"Al85–O102": 3.58}, "largest_move_of_a_host_atom_angstrom": {"within 5 Å": 1.63, "beyond": 0.23}}, "r²SCAN's other form, which is the lowest in LAK": {"place": "5.0 Å from the electrode's outer plane at interface 1, in the monoclinic HfO₂", "bonds_angstrom": {"F277": {"Hf138": 2.18, "Hf146": 2.22, "Hf112": 2.25}}, "largest_move_of_a_host_atom_angstrom": {"within 5 Å": 0.17, "beyond": 0.15}}}, "other_minima_without_the_electronic_search": {"HSE06": [{"eV_higher": 0.13, "bonded_to": "three Hf"}, {"eV_higher": 0.18, "bonded_to": "three Hf"}], "r²SCAN": [{"eV_higher": 0.04, "bonded_to": "three Hf"}, {"eV_higher": 0.46, "bonded_to": "three Hf"}]}, "electrons": {"HSE06": {"oxide_edges_nearest_the_defect_in_the_clean_stack_eV": {"valence": -4.84, "conduction": 0.84}, "those_edges_as_the_layer_of_defects_shifts_them_eV": {"valence": -4.75, "conduction": 0.94}, "peaks_that_it_adds_in_that_gap": [{"eV": -1.62, "state": "filled", "states_on_the_near_atoms": 1.3, "mostly_on": ["Hf137", "Hf146", "F277"]}], "bader_electrons_gained_by_the_electrode": -0.34, "bader_charges": {"F277": -0.85, "Hf137": 2.13, "Hf108": 2.7, "Hf146": 2.5}, "their_changes_from_the_clean_stack": {"Hf137": -0.63, "Hf108": 0.0, "Hf146": -0.27}, "shift_of_the_oxide's_bands_eV_by_distance_from_that_interface": {"4 Å": 0.09, "7 Å": 0.07, "10 Å": 0.06, "12 Å": 0.04, "15 Å": 0.01}}, "LAK": {"oxide_edges_nearest_the_defect_in_the_clean_stack_eV": {"valence": -4.11, "conduction": 0.69}, "those_edges_as_the_layer_of_defects_shifts_them_eV": {"valence": -4.17, "conduction": 0.64}, "peaks_that_it_adds_in_that_gap": "none found", "bader_electrons_gained_by_the_electrode": 0.15, "bader_charges": {"F277": -0.83, "Hf138": 2.77, "Hf146": 2.78, "Hf112": 2.7}, "their_changes_from_the_clean_stack": {"Hf138": 0.0, "Hf146": 0.01, "Hf112": -0.02}, "spin_on_the_near_atoms_muB": 0.02, "shift_of_the_oxide's_bands_eV_by_distance_from_that_interface": {"4 Å": -0.04, "7 Å": -0.09, "10 Å": -0.07, "13 Å": -0.04, "15 Å": -0.02}}, "r²SCAN": {"oxide_edges_nearest_the_defect_in_the_clean_stack_eV": {"valence": -4.01, "conduction": 0.57}, "those_edges_as_the_layer_of_defects_shifts_them_eV": {"valence": -4.0, "conduction": 0.58}, "peaks_that_it_adds_in_that_gap": "none found", "bader_electrons_gained_by_the_electrode": 0.55, "bader_charges": {"F277": -0.81, "Hf146": 2.75, "Hf138": 2.73, "Hf112": 2.44}, "their_changes_from_the_clean_stack": {"Hf146": 0.03, "Hf138": 0.01, "Hf112": -0.23}, "spin_on_the_near_atoms_muB": 0.01, "shift_of_the_oxide's_bands_eV_by_distance_from_that_interface": {"4 Å": 0.03, "7 Å": 0.02, "10 Å": 0.0, "13 Å": 0.0, "15 Å": 0.0}}}, "run_times": ["search of the defect's forms with the learned potential PET-MAD (276 atoms): 209 s on 16 vCPUs (AMD EPYC).", "relaxation with r²SCAN (276 atoms): 187 s on 16 vCPUs (AMD EPYC).", "single point with r²SCAN, 5 runs (276 atoms): 1,720 to 5,216 s each on 32 vCPUs (AMD EPYC, AMD EPYC 9755).", "relaxation with r²SCAN, 8 runs (276 atoms): 1,048 to 2,810 s each on 32 vCPUs (AMD EPYC, AMD EPYC 9755, Intel Xeon).", "relaxations with a learned potential, and not DFT (276 atoms): 12 s on one shared H100.", "single point with r²SCAN (276 atoms): 109 s on one H200.", "single point with r²SCAN (276 atoms): 2,137 s on 60 vCPUs (AMD EPYC).", "single point with HSE06, 3 runs (276 atoms): 100 to 821 s each on one H200.", "relaxation with HSE06 (276 atoms): 51 s on one H200.", "relaxation with HSE06, 3 runs (276 atoms): 1,481 to 1,979 s each on 32 vCPUs (AMD EPYC 9755, Intel Xeon).", "run in the DFT code that needed a larger machine, 3 runs (276 atoms): 1,394 to 2,620 s each on 32 vCPUs (AMD EPYC, Intel Xeon).", "single point with HSE06, 2 runs (276 atoms): 98 to 104 s each on one H100.", "single point with HSE06 (276 atoms): 2,949 s on 60 vCPUs (AMD EPYC).", "single point with LAK, 4 runs (276 atoms): 1,757 to 4,977 s each on 32 vCPUs (AMD EPYC, AMD EPYC 9755, Intel Xeon)."]}